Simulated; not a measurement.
{"series": "on Si(100)-(2×1), with one H on each dimer atom: PdL₂ binds at Si–H and loses L as HL", "what_changes": "the ligand L", "about": "These values are gathered from the members' own records, and the series may have further members that aren't given here. A pair of members is compared in the methods that have both. The methods disagree on it if two put it in opposite orders, each by more than any stated margin, and it's otherwise too close to tell if one is within that margin. Signs are counted likewise. A percentage is null where the mean size is within the margin. Agreement between methods doesn't show that they're right.", "quantities": [{"quantity": "the adsorption energy, in eV", "methods_and_checks": [{"for": ["acac"], "about": "Plane-wave PAW DFT on slabs in VASP 6.6.1, with no zero-point terms. A learned potential proposed the structures, r²SCAN+rVV10 converged them, and any other method is a single point on those. This sort of step hasn't been checked against measurements. Where 17 of our saddles' energies from the gas were set against experiments, mostly for small molecules on silicon and metals, r²SCAN+rVV10 was off by 0.38 eV on average (70% of their mean size), and too low in 16. On the same structures the error was 0.30 eV (55%) in rev-vdW-DF2, 0.28 eV (51%) in RPBE. These checks, and any counts of repeated searches, are from calculations in our DFT code, another code. On our DFT code's structures for 81 cases, VASP's barriers and energies differed from that code's by a mean 0.016 eV in r²SCAN+rVV10 (1.4% of their mean size), by 0.009 eV or less in HSE06-D3(BJ) and RPBE (under 1%), and by 0.031 eV in rev-vdW-DF2 (3%). In the 38 quickest of 64 cases that were repeated whole, r²SCAN+rVV10's values differed by a median 0.013 eV (1%). But three of those searches ended with another path or site, and had values up to fourfold, or 1.5 eV, apart. RPBE has no dispersion term, so can put a state that dispersion binds, as it does a large adsorbed molecule, far too high. The methods' agreement is therefore also counted without it. A value “on a cluster” is a hybrid's on the slab, corrected to the named method on a cluster that is cut from it, and so isn't independent of that hybrid's."}, {"for": ["hfac"], "about": "Plane-wave PAW DFT on slabs in VASP 6.6.1, with no zero-point terms. A learned potential proposed the structures, r²SCAN+rVV10 converged them, and any other method is a single point on those. This sort of step hasn't been checked against measurements. Where 17 of our saddles' energies from the gas were set against experiments, mostly for small molecules on silicon and metals, r²SCAN+rVV10 was off by 0.38 eV on average (70% of their mean size), and too low in 16. On the same structures the error was 0.30 eV (55%) in rev-vdW-DF2, 0.28 eV (51%) in RPBE. These checks, and any counts of repeated searches, are from calculations in our DFT code, another code. On our DFT code's structures for 81 cases, VASP's barriers and energies differed from that code's by a mean 0.016 eV in r²SCAN+rVV10 (1.4% of their mean size), by 0.009 eV or less in HSE06-D3(BJ) and RPBE (under 1%), and by 0.031 eV in rev-vdW-DF2 (3%). In the 38 quickest of 64 cases that were repeated whole, r²SCAN+rVV10's values differed by a median 0.013 eV (1%). But three of those searches ended with another path or site, and had values up to fourfold, or 1.5 eV, apart. RPBE has no dispersion term, so can put a state that dispersion binds, as it does a large adsorbed molecule, far too high. The methods' agreement is therefore also counted without it."}], "members": [{"member": "acac", "note": "Its own record lists a doubt. Its path starts with one bond already parted, for which no saddle was located. Its largest rise ends at a product far above its lowest.", "r²SCAN+rVV10": -0.73, "HSE06-D3(BJ)": -0.92, "rev-vdW-DF2": -0.75, "RPBE": 0.45, "ωB97M-V on a cluster": -0.88}, {"member": "hfac", "note": "Its own record lists a doubt.", "r²SCAN+rVV10": -0.88, "HSE06-D3(BJ)": -0.8, "rev-vdW-DF2": -0.77, "RPBE": 0.64}], "agreement": {"margin": 0.03, "all methods but RPBE and ωB97M-V on a cluster": {"on_each_member's_sign": {"agree": 2, "disagree": 0}, "on_each_pair's_order": {"agree": 0, "disagree": 1}}, "all methods": {"on_each_member's_sign": {"agree": 0, "disagree": 2}, "on_each_pair's_order": {"agree": 0, "disagree": 1}}, "HSE06-D3(BJ) against r²SCAN+rVV10": {"on_each_member's_sign": {"agree": 2, "disagree": 0}, "on_each_pair's_order": {"agree": 0, "disagree": 1}, "mean_difference": -0.055, "mean_absolute_difference_as_percent_of_the_mean_size": 16.8, "mean_absolute_difference_in_changes_between_members_as_percent_of_their_mean_size": 180.0}, "rev-vdW-DF2 against r²SCAN+rVV10": {"on_each_member's_sign": {"agree": 2, "disagree": 0}, "on_each_pair's_order": {"agree": 0, "disagree": 0, "too_close_to_tell": 1}, "mean_difference": 0.045, "mean_absolute_difference_as_percent_of_the_mean_size": 8.1, "mean_absolute_difference_in_changes_between_members_as_percent_of_their_mean_size": 86.7}, "RPBE against r²SCAN+rVV10": {"on_each_member's_sign": {"agree": 0, "disagree": 2}, "on_each_pair's_order": {"agree": 0, "disagree": 1}, "mean_difference": 1.35, "mean_absolute_difference_as_percent_of_the_mean_size": 167.7, "mean_absolute_difference_in_changes_between_members_as_percent_of_their_mean_size": 226.7}}}, {"quantity": "the reaction energy, in eV", "methods_and_checks": [{"for": ["acac"], "about": "Plane-wave PAW DFT on slabs in VASP 6.6.1, with no zero-point terms. A learned potential proposed the structures, r²SCAN+rVV10 converged them, and any other method is a single point on those. This sort of step hasn't been checked against measurements. Where 17 of our saddles' energies from the gas were set against experiments, mostly for small molecules on silicon and metals, r²SCAN+rVV10 was off by 0.38 eV on average (70% of their mean size), and too low in 16. On the same structures the error was 0.30 eV (55%) in rev-vdW-DF2, 0.28 eV (51%) in RPBE. These checks, and any counts of repeated searches, are from calculations in our DFT code, another code. On our DFT code's structures for 81 cases, VASP's barriers and energies differed from that code's by a mean 0.016 eV in r²SCAN+rVV10 (1.4% of their mean size), by 0.009 eV or less in HSE06-D3(BJ) and RPBE (under 1%), and by 0.031 eV in rev-vdW-DF2 (3%). In the 38 quickest of 64 cases that were repeated whole, r²SCAN+rVV10's values differed by a median 0.013 eV (1%). But three of those searches ended with another path or site, and had values up to fourfold, or 1.5 eV, apart. RPBE has no dispersion term, so can put a state that dispersion binds, as it does a large adsorbed molecule, far too high. The methods' agreement is therefore also counted without it. A value “on a cluster” is a hybrid's on the slab, corrected to the named method on a cluster that is cut from it, and so isn't independent of that hybrid's."}, {"for": ["hfac"], "about": "Plane-wave PAW DFT on slabs in VASP 6.6.1, with no zero-point terms. A learned potential proposed the structures, r²SCAN+rVV10 converged them, and any other method is a single point on those. This sort of step hasn't been checked against measurements. Where 17 of our saddles' energies from the gas were set against experiments, mostly for small molecules on silicon and metals, r²SCAN+rVV10 was off by 0.38 eV on average (70% of their mean size), and too low in 16. On the same structures the error was 0.30 eV (55%) in rev-vdW-DF2, 0.28 eV (51%) in RPBE. These checks, and any counts of repeated searches, are from calculations in our DFT code, another code. On our DFT code's structures for 81 cases, VASP's barriers and energies differed from that code's by a mean 0.016 eV in r²SCAN+rVV10 (1.4% of their mean size), by 0.009 eV or less in HSE06-D3(BJ) and RPBE (under 1%), and by 0.031 eV in rev-vdW-DF2 (3%). In the 38 quickest of 64 cases that were repeated whole, r²SCAN+rVV10's values differed by a median 0.013 eV (1%). But three of those searches ended with another path or site, and had values up to fourfold, or 1.5 eV, apart. RPBE has no dispersion term, so can put a state that dispersion binds, as it does a large adsorbed molecule, far too high. The methods' agreement is therefore also counted without it."}], "members": [{"member": "acac", "note": "Its own record lists a doubt. Its largest rise ends at a product far above its lowest.", "r²SCAN+rVV10": -0.24, "HSE06-D3(BJ)": -0.55, "rev-vdW-DF2": -0.32, "RPBE": 0.14}, {"member": "hfac", "note": "Its own record lists a doubt. In HSE06-D3(BJ) another of its products lies lower.", "r²SCAN+rVV10": -0.46, "HSE06-D3(BJ)": -0.67, "rev-vdW-DF2": -0.54, "RPBE": 0.04}], "agreement": {"margin": 0.03, "all methods but RPBE": {"on_each_member's_sign": {"agree": 2, "disagree": 0}, "on_each_pair's_order": {"agree": 1, "disagree": 0}}, "all methods": {"on_each_member's_sign": {"agree": 0, "disagree": 2}, "on_each_pair's_order": {"agree": 1, "disagree": 0}}, "HSE06-D3(BJ) against r²SCAN+rVV10": {"on_each_member's_sign": {"agree": 2, "disagree": 0}, "on_each_pair's_order": {"agree": 1, "disagree": 0}, "mean_difference": -0.26, "mean_absolute_difference_as_percent_of_the_mean_size": 74.3, "mean_absolute_difference_in_changes_between_members_as_percent_of_their_mean_size": 45.5}, "rev-vdW-DF2 against r²SCAN+rVV10": {"on_each_member's_sign": {"agree": 2, "disagree": 0}, "on_each_pair's_order": {"agree": 1, "disagree": 0}, "mean_difference": -0.08, "mean_absolute_difference_as_percent_of_the_mean_size": 22.9, "mean_absolute_difference_in_changes_between_members_as_percent_of_their_mean_size": 0.0}, "RPBE against r²SCAN+rVV10": {"on_each_member's_sign": {"agree": 0, "disagree": 2}, "on_each_pair's_order": {"agree": 1, "disagree": 0}, "mean_difference": 0.44, "mean_absolute_difference_as_percent_of_the_mean_size": 125.7, "mean_absolute_difference_in_changes_between_members_as_percent_of_their_mean_size": 54.5}}}]}